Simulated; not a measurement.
{"formula": "HfVMn", "space_group": "Amm2", "property": "magnetic ground state among collinear orders", "method": {"name": "r²SCAN", "program": "dft", "known_error": "On metals of V to Ni other than oxides and halides in our tests, it told rightly whether a magnet has a net moment or is an antiferromagnet in 82 of 96, made strong magnets' net moments 14% too large on average, and gave moments to 13 of 22 that have no magnetic order. Its competing phases and elements may have used any of our builds. Put on one zero, their energies agreed within 0.13 meV per atom in nine of ten, but about one magnetic run in fifty ended in another state."}, "notes": ["The moments are spins alone, and a site's is that within a sphere whose radius is about 0.4 of its atom's shortest bond.", "A label such as Hf1 counts that element's sites, in the structure's order.", "The values with spin–orbit coupling rest on a further run, with no atom moved and the spins started along c. All the others leave it out.", "Plain r²SCAN's moments in the antiferromagnetic metals that we tested were about right where the measured ones are large, but 1 to 2 μB too high where those are about 2 μB or less. Plain r²SCAN also gives moments, small or large, to many metals that have no magnetic order."], "caution": "Some of these results are doubtful; see the notes after them.", "values": {"magnetic_order": "antiferromagnetic", "kind_of_order_is_decided_in_this_method": false, "net_moment_μB_per_formula_unit": 0.0, "site_moments_μB": {"Hf1": [0.22, -0.22], "Hf2": [0.07, -0.07], "V1": [1.43, -1.43], "V2": [0.29, -0.29], "Mn1": [2.43, -2.43], "Mn2": [2.71, -2.71], "Mn3": [2.64, -2.64]}, "with_spin_orbit": {"sizes_of_spin_moments_μB": {"Hf": {"from": 0.06, "to": 0.22}, "V": {"from": 0.28, "to": 1.42}, "Mn": {"from": 2.43, "to": 2.71}}}, "without_it_on_the_same_k_points": {"sizes_of_spin_moments_μB": {"Hf": {"from": 0.07, "to": 0.22}, "V": {"from": 0.29, "to": 1.43}, "Mn": {"from": 2.43, "to": 2.71}}}, "list_of_orders": [{"order": "spins opposed in all of the Mn3–V1 pairs at 2.48 Å, all of the Mn2–V1 pairs at 2.49 Å, none of the Mn2–Mn3 pairs at 2.54 Å, all of the Mn1–V2 pairs at 2.56 Å and all of the Mn1–V1 pairs at 2.58 Å", "energy_meV_per_magnetic_atom": 0}, {"order": "the ground state's order (spins opposed in all of the Mn3–V1 pairs at 2.48 Å, all of the Mn2–V1 pairs at 2.49 Å, all of the Mn2–Mn3 pairs at 2.54 Å, all of the Mn1–V2 pairs at 2.56 Å and all of the Mn1–V1 pairs at 2.58 Å)", "energy_meV_per_magnetic_atom": 9.4}, {"order": "spins opposed in all of the Mn3–V1 pairs at 2.48 Å, all of the Mn2–V1 pairs at 2.49 Å, none of the Mn2–Mn3 pairs at 2.54 Å, all of the Mn1–V2 pairs at 2.56 Å and none of the Mn1–V1 pairs at 2.58 Å (1.2 μB on V)", "energy_meV_per_magnetic_atom": 43}]}, "structure": {"cell": {"a": 8.213, "b": 5.182, "c": 8.919}, "sites": [["Hf", "4c", 0.1886, 0, 0], ["Hf", "4c", 0.3153, 0, 0.3311], ["V", "4c", 0.2557, 0, 0.6685], ["V", "4d", 0, 0.2411, 0.2544], ["Mn", "2a", 0, 0, 0.499], ["Mn", "2b", 0.5, 0, 0.8408], ["Mn", "4e", 0.5, 0.247, 0.0823]], "relaxed_in": "r²SCAN", "starting_structure": "a guess, made by putting other elements into a known structure and scaling its cell"}, "ground_state": {"method": "r²SCAN", "program": "dft", "energy_above_hull_meV_per_atom": 58}, "notes_on_the_results": {"notes": ["By their coarse meshes of k-points, the list's energies can be several meV off.", "The crystal lies 58 meV per atom above another structure of this formula, one from OQMD in space group Imma.", "The magnetic order is undecided, since the lowest states are too close to rank with confidence. One of them has a net moment of 0.7 μB per formula unit, and the values are for another. Spins are opposed in all of the Mn2–Mn3 pairs at 2.51 Å and in all of the Mn3–V1 pairs at 2.52 Å.", "This is the lowest state found from 34 collinear starts. The list's distances and energies, per magnetic atom, are from rougher runs with fewer k-points, on the structure relaxed from parallel spins. With the two compared states relaxed and with the full k-points, this state lies 3.5 meV per magnetic atom below the state that parallel spins led to. The order that is lowest in the list ends 3.5 meV per magnetic atom above this one. Some spins of a parallel start turned over by themselves, so there is no relaxed parallel state to compare with. The list leaves out further states, from +46 up. The atoms that count as magnetic here are half of the V and all of the Mn.", "This order ends lower than in the list, after a relaxation that strains the crystal by up to 2.1%."]}}